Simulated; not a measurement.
{"formula": "ScSnF5", "space_group": "C2/c", "property": "effective masses", "method": {"name": "r²SCAN without spin–orbit coupling or phonons, as the bare bands' conductivity masses, averaged over each edge's carriers at 300 K", "program": "The DFT code and BoltzTraP2 26.3.1", "known_error": "In our tests against HSE06 with spin–orbit coupling, r²SCAN's mean masses were 8% off for the electrons of 12 semiconductors and 13% off for the holes of nine, which were mostly too light."}, "notes": ["A carrier's mass is the harmonic mean over directions.", "The distance to the next band is the least at one k-point, among the states within 0.1 eV of the edge.", "Spin–orbit coupling on its heavy atoms can change the masses markedly.", "Coordinates of k are in the reciprocal axes of the conventional cell.", "The remaining notes are on the crystal's structure and ground state.", "The gap of a halide in r²SCAN is typically 25 to 35% too narrow, by our tests."], "caution": "The crystal's structure or ground state is in some doubt; see the notes after the results.", "values": {"electron_mass_mₑ": 1.1, "electron_masses_by_direction_mₑ": {"at 3° from c": 0.56, "along b": 1.4, "at 3° from the normal to the bc plane": 2.8}, "electron_density_of_states_mass_mₑ": 1.3, "effective_density_of_conduction_states_at_300_K_per_cm3": 3.5e+19, "conduction_bottom_at": "zone-boundary point k = (1, 0, 0)", "distance_to_the_next_conduction_band_eV": 0.62, "hole_mass_mₑ": 2.1, "hole_masses_by_direction_mₑ": {"at 20° from the normal to the ab plane": 1.4, "at 20° from a": 2.5, "along b": 3.8}, "hole_density_of_states_mass_mₑ": 2.4, "effective_density_of_valence_states_at_300_K_per_cm3": 9.5e+19, "valence_top_at": "Γ", "distance_to_the_next_valence_band_eV": 0.52}, "structure": {"cell": {"a": 8.151, "b": 7.358, "c": 7.788, "beta": 105.13}, "sites": [["Sc", "4a", 0, 0, 0], ["Sn", "4e", 0, 0.5266, 0.25], ["F", "4e", 0, 0.0774, 0.25], ["F", "8f", 0.0662, 0.2558, 0.6008], ["F", "8f", 0.2442, 0.0683, 0.0531]], "relaxed_in": "r²SCAN", "starting_structure": "a calculated one from the Alexandria database"}, "ground_state": {"method": "r²SCAN", "program": "dft", "energy_above_hull_meV_per_atom": 34, "magnetic_order": "none"}, "notes_on_the_results": {"notes": ["The remaining notes are on the crystal's structure and ground state.", "The crystal's relaxation moved far from the starting structure."]}, "run_times": {"this_property": ["r²SCAN single point with band energies, 5 runs (14 atoms, 45 k-points): from 12 s (bands at 74 k-points) to 17 s (bands at 320 k-points) on 16 vCPUs (AMD EPYC), summing to 78 s.", "BoltzTraP2, band interpolation and Boltzmann transport (14 atoms, 3 bands, 592 irreducible k-points): 5 s on 4 vCPUs (AMD EPYC).", "Together these used 21 vCPU-minutes."]}}